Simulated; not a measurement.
{"step": "AlCpCl2* → AlCpCl* + Cl*", "abbreviations": {"Cp": "cyclopentadienyl, C5H5"}, "face": "Al₃Sc(111)", "about": "Part of a network of reactions for the thermal atomic layer deposition of Al3Sc on itself. The slab was cut from the crystal at rev-vdW-DF2's lattice (a = 4.094 Å), and is 7.3 Å thick, with its lowest 50% of atoms held and Al and Sc outermost. In rev-vdW-DF2 it had the lowest surface energy of 9 endings of 5 low-index faces that aren't polar, each in its smallest cell, at chemical potentials midway between those of the film's equilibria with its two neighbouring solids. In rev-vdW-DF2's tests of this slab with Cl, CO and an adatom, a finer k-mesh than the energies' moved an energy of adsorption by up to 0.03 eV (2.3%), a wider cell (where the site was the same) by 0.04 eV (2.8%), and more held layers by 0.11 eV (7.6%), where the percentages are of those energies' mean size.", "method": "Plane-wave PAW DFT in our DFT code. rev-vdW-DF2 made the structures and vibrations, from starts that learned potentials proposed, and r²SCAN+rVV10, optB88-vdW and RPBE are single points on those structures. optB88-vdW is close kin to rev-vdW-DF2, so their agreement shows little, and RPBE has no dispersion, so it binds large fragments too weakly. A star marks what is adsorbed. Each fragment is alone in its cell on a clean face, where a film that grows is crowded and rough. Energies are electronic, with no zero-point energy unless they say so. The slab is Al48Sc16, with its lowest 32 atoms held, in a cell of 1.16 nm² by 25 Å, with a dipole correction. Its k-mesh is 2×2 shifted for structures and 3×3 shifted for energies, which are extrapolated from a Gaussian smearing of 0.2 eV. Each energy had a search for lower electronic states. rev-vdW-DF2's also tested for a magnet, and the other methods have spin only where it found one. Wavenumbers are with the slab held still, so by the reduced mass the stretch of a bond to one of its atoms is too low, by up to about half where that atom is much the lighter. Reactants and products are each at their lowest found, and apart, from runs that aren't among those timed here. Free molecules and solids were relaxed in rev-vdW-DF2 too, in cells and meshes of their own, and each method has one cutoff for them and the slab. Atoms count as bonded within 1.22 times the sum of their covalent radii plus 0.1 Å, and hollows of different stacking aren't told apart.", "search": "The learned potential PET-MAD began 18 scans and 40 guesses with the bonds half made, and refined the lowest, which it also tried at 24 other places. Another learned potential climbed from 32 copies of the lowest tops. DFT tried 4 of the lowest paths, and a lower one may exist. Moves between sites and conformers are taken to be faster than the step. One calculator jumped between all these structures, which is the likely cause of any warning on its trajectory's energy.", "known_errors": ["Against 15 barriers of small molecules on Ru, Rh, Ir and NiAl, derived from measurements (three are those of functionals that match molecular beams, one of them RPBE), the mean absolute error was 0.41 eV (46% of the mean size) in rev-vdW-DF2, 0.50 (55%) in r²SCAN+rVV10, 0.35 (39%) in optB88-vdW and 0.16 (18%) in RPBE. On average rev-vdW-DF2 put the 7 from the gas 0.56 eV (77%) too low, the 5 splittings on the surface 0.29 eV (31%) too low and the 3 recombinations 0.28 eV (22%) too high. In rev-vdW-DF2, 29 differences between them of over 0.2 eV (0.87 on average) were 58% off, and 86% had the right sign. So rev-vdW-DF2 missed our pass mark (0.2 eV and 25%, with differences under 50% off and 85% right in sign). RPBE met it. Trends between faces are barely tested. No measured case had a halogen, a precursor or a large ligand, or was on Mo or a silicide.", "In all 26 whole reactions that were checked against tabulated enthalpies (of metal halides, carbonyls and RuO₄), all four methods put the way from the gaseous precursor to the film too far uphill, by a mean 1.6 to 1.9 eV a molecule (47% to 57% of the mean size). Their spread doesn't show this error, and how it's shared among the steps is unknown.", "A random 162 steps were searched again on PET-MAD alone, about three times as hard and from another seed. In rev-vdW-DF2 its top was over 0.1 eV lower (about 14% of a typical barrier) in 24, and that much higher in 11. Only 10 of the lower ones were converged saddles that lead to the products, and those were at most 0.5 eV lower.", "As a test of the program alone, VASP made r²SCAN+rVV10 single points on the same structures for 1099 steps of smaller fragments without spin. Its barriers differed from our DFT code's by a mean 0.004 eV (0.6% of their mean size), and by at most 0.03."], "outcome": "The top is a saddle that was converged on DFT's forces, with a negative curvature along its mode. DFT relaxations from its two sides gave the structures before and after it. Those could stop at 0.05 eV/Å, so either may be a shelf and no true minimum.", "top_above_the_reactants_eV": {"rev-vdW-DF2": 0.13, "r²SCAN+rVV10": 0.19, "optB88-vdW": 0.13, "RPBE": 0.14, "range": "0.06 eV, 41% of their mean size (0.06 eV without RPBE)"}, "top_above_the_free_molecule_eV": {"rev-vdW-DF2": -1.81, "r²SCAN+rVV10": -1.67, "optB88-vdW": -1.91, "RPBE": -0.42, "range": "1.49 eV, 103% of their mean size (0.24 eV without RPBE)", "signs": "agree"}, "reaction_energy_eV": {"rev-vdW-DF2": -0.12, "r²SCAN+rVV10": -0.13, "optB88-vdW": -0.09, "RPBE": -0.14, "range": "0.05 eV, 42% of their mean size (0.04 eV without RPBE)", "signs": "agree"}, "rates": {"about": "By transition-state theory, at kT/h over the highest in free energy of the top and the two sides, with no tunnelling, diffusion or count of equivalent paths. Where two fragments meet, a constant is per site, and is to be multiplied by both coverages. The adsorbate's atoms vibrate harmonically on a rigid slab, with imaginary modes and those under 50 cm⁻¹ raised to that, which understates the entropy of what is loosely bound.", "°C": [200, 300, 400], "forward": {"rev-vdW-DF2_zero_point_change_to_the_top_eV": -0.01, "rev-vdW-DF2_prefactor_over_the_top_at_300_°C_per_s": "4.0e+12", "log10_rate_constant_per_s": {"rev-vdW-DF2": [11.3, 11.5, 11.7], "r²SCAN+rVV10": [10.6, 11.0, 11.2], "optB88-vdW": [11.3, 11.5, 11.7], "RPBE": [11.2, 11.4, 11.6], "range": [0.7, 0.5, 0.5], "range_without_RPBE": [0.7, 0.5, 0.5]}}, "backward": {"rev-vdW-DF2_zero_point_change_to_the_top_eV": 0.0, "rev-vdW-DF2_prefactor_over_the_top_at_300_°C_per_s": "2.9e+12", "log10_rate_constant_per_s": {"rev-vdW-DF2": [9.9, 10.3, 10.7], "r²SCAN+rVV10": [9.1, 9.7, 10.1], "optB88-vdW": [10.2, 10.6, 10.9], "RPBE": [9.5, 10.0, 10.4], "range": [1.1, 0.9, 0.8], "range_without_RPBE": [1.1, 0.9, 0.8]}}, "from_the_gas": {"about": "Of an ideal gas that is trapped at every collision, and then either leaves or takes this step, on 15 sites a nm².", "collisions_per_site_and_s_at_10_Pa": [6300.0, 5700.0, 5300.0], "log10_chance_per_collision": {"rev-vdW-DF2": [0.0, 0.0, 0.0], "r²SCAN+rVV10": [0.0, 0.0, 0.0], "optB88-vdW": [0.0, 0.0, 0.0], "RPBE": [-0.5, -1.0, -1.4], "range": [0.5, 1.0, 1.4], "range_without_RPBE": [0.0, 0.0, 0.0]}}}, "in_rev-vdW-DF2": {"apart": {"AlCpCl2*": "Al to 2 Al and 1 Sc; C to 1 Sc; Cl to 1 Sc (×2)", "AlCpCl*": "Al to 2 Al and 1 Sc; C to 1 Sc; Cl to 1 Sc", "Cl*": "Cl to 1 Al and 1 Sc"}, "along_the_path": {"before": {"eV_against_the_top_on_the_structures_mesh": -0.1, "parting_Al1–Cl13_Å": 2.36, "bonded": "Al to 2 Al and 1 Sc; C to 1 Sc; Cl to 1 Sc (×2)"}, "top": {"eV_against_the_top_on_the_structures_mesh": 0.0, "parting_Al1–Cl13_Å": 3.08, "bonded": "Al to 2 Al and 1 Sc; C to 1 Sc; Cl to 1 Sc (×2)"}, "after": {"eV_against_the_top_on_the_structures_mesh": -0.25, "parting_Al1–Cl13_Å": 4.95, "bonded": "Al to 2 Al and 1 Sc; C to 1 Sc; Cl to 1 Sc; Cl to 1 Al and 1 Sc"}}, "at_the_top": {"bonds_to_the_slab_Å": {"Al1–Al(s)": [2.58, 2.81], "Al1–Sc(s)": [2.99], "C8–Sc(s)": [2.78], "Cl12–Sc(s)": [2.71], "Cl13–Sc(s)": [2.46]}, "own_bonds_Å": {"Al1–C4": 2.05, "C2–C4": 1.47, "C4–C6": 1.45, "C6–C8": 1.39, "C2–C10": 1.38, "C8–C10": 1.44, "Al1–Cl12": 2.25}, "bader_charge_e": -1.2, "bader_charges_e": {"Al1": 1.06, "C2": -0.1, "C4": -0.53, "C6": -0.07, "C8": -0.16, "C10": -0.05, "Cl12": -0.83, "Cl13": -0.72}, "work_function_eV": {"clean": 4.43, "with_it": 4.46}, "d_band_centre_of_the_bonded_atoms_when_clean_eV": 1.95, "largest_move_of_a_slab_atom_Å": 0.25, "wavenumbers_cm-1": "43i 48 55 60 75 89 94 110 125 143 186 195 226 357 411 584 644 717 759 763 815 817 870 893 964 979 1022 1055 1096 1220 1288 1370 1392 1466 2998 3039 3112 3133 3135", "structure_Å": "Al1 0.00 0.00 2.00; C2 0.66 1.92 3.64; H3 1.58 1.53 4.05; C4 -0.61 1.19 3.55; H5 -0.91 0.44 4.29; C6 -1.57 2.13 3.00; H7 -2.63 1.93 2.88; C8 -0.91 3.32 2.72; H9 -1.39 4.25 2.40; C10 0.47 3.19 3.11; H11 1.23 3.96 3.02; Cl12 1.64 -1.36 2.74; Cl13 -2.86 -1.11 2.27; Sc(s) 1.83 -1.34 0.04; Al(s) -1.00 -1.45 -0.19; Al(s) 0.49 1.26 -0.20; Sc(s) -1.03 3.66 -0.04; Sc(s) -3.89 -1.34 0.05"}}, "notes": ["No barrier was sought between the gas and its adsorbed state."], "run_times": ["a search for a fragment's poses with the learned potential PET-MAD (77 atoms): 1,035 s on 16 vCPUs (AMD EPYC).", "a search for a step's saddles with the learned potential PET-MAD (77 atoms): 1,035 s on 16 vCPUs (AMD EPYC).", "rev-vdW-DF2 search for a saddle and its ends in our DFT code, with the learned potential PET-MAD choosing the steps, 2 runs (77 atoms): 312 to 748 s each on 16 vCPUs (AMD EPYC).", "rev-vdW-DF2 relaxation of a slab in our DFT code (64 atoms): 17 s on 16 vCPUs (AMD EPYC).", "rev-vdW-DF2 single point on a slab in our DFT code, with a search for lower electronic states, 3 runs (64 to 77 atoms): 14 to 166 s each on 16 vCPUs (AMD EPYC).", "r²SCAN+rVV10 single point on a slab in our DFT code, with a search for lower electronic states, 2 runs (64 to 77 atoms): 59 to 204 s each on 16 vCPUs (AMD EPYC, Intel Xeon).", "optB88-vdW single point on a slab in our DFT code, with a search for lower electronic states, 2 runs (64 to 77 atoms): 23 to 43 s each on 16 vCPUs (AMD EPYC).", "RPBE single point on a slab in our DFT code, with a search for lower electronic states, 2 runs (64 to 77 atoms): 12 to 34 s each on 16 vCPUs (AMD EPYC).", "searches for saddles and their ends with a learned potential, and not DFT (77 atoms): 20 s on one shared H100.", "rev-vdW-DF2 force constants of an adsorbate by finite differences in our DFT code, 3 runs (77 atoms): 287 to 363 s each on 16 vCPUs (AMD EPYC)."]}